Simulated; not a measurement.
{"fragment": "SiH4", "formula": "SiH4", "covered_by": "PF3*, 3 in the cell, or 3.1 a nm²", "face": "CsCl-type RuSi(110)", "about": "Part of a network of reactions for the thermal atomic layer deposition of RuSi on itself. The slab was cut from the crystal at rev-vdW-DF2's lattice (a = 2.931 Å), and is 6.3 Å thick, with its lowest 50% of atoms held and Ru and Si outermost. In rev-vdW-DF2 it had the lowest surface energy of 8 endings of 5 low-index faces that aren't polar, each in its smallest cell, at chemical potentials midway between those of the film's equilibria with its two neighbouring solids. In rev-vdW-DF2's tests of this slab with Cl, CO and an adatom, a finer k-mesh than the energies' moved an energy of adsorption by up to 0.03 eV (1.5%), a wider cell (where the site was the same) by 0.02 eV (1.1%), and more held layers by 0.04 eV (2.2%), where the percentages are of those energies' mean size. The film is taken to be this form of the crystal, though it may grow in another, or be amorphous.", "method": "Plane-wave PAW DFT in our DFT code. rev-vdW-DF2 made the structures and vibrations, from starts that learned potentials proposed, and r²SCAN+rVV10, optB88-vdW and RPBE are single points on those structures. optB88-vdW is close kin to rev-vdW-DF2, so their agreement shows little. RPBE has no dispersion, so it binds large fragments too weakly, to the slab and to each other. A star marks what is adsorbed. Energies are electronic, with no zero-point energy unless they say so. PET-MAD ran with D3 dispersion. The slab is Ru32Si32, with its lowest 32 atoms held, in a cell of 0.97 nm² by 27.5 Å, with a dipole correction. Its k-mesh is 2×2 shifted for structures and 3×3 for energies, which are extrapolated from a Gaussian smearing of 0.2 eV. Each energy had a search for lower electronic states. rev-vdW-DF2's also tested for a magnet, and the other methods have spin only where it found one. In a bond or a structure the slab's atoms are marked (s) and the layer's (l), and z is from the slab's highest atom under the layer alone. Atoms count as bonded within 1.22 times the sum of their covalent radii plus 0.1 Å, and hollows of different stacking aren't told apart. Wavenumbers are with the slab held still, so by the reduced mass the stretch of a bond to one of its atoms is too low, by up to about half where that atom is much the lighter. The layer is held still too, so the stretch of a heavy atom's bond to one of its light atoms can be several times too low. The layer's copies are spectators, and whatever the equation names is added to them. Every structure has that same count, which stay whole on the slab but are arranged anew, and its energy is taken against the layer alone, as its own search arranged it, which needn't be the lowest way. What is added can squeeze the spectators into the rest of a small cell, which can cost more than on a wide face at this coverage. Only a metal atom that is added, bare or in a complex, may bond to spectators, and not if one of its ligands is their like. Any other bond to one counts as another species, and so as another step. Whether such a layer would form, or last at a process's temperature, isn't tested here.", "the_layer_alone_in_rev-vdW-DF2": {"copies_by_their_bonds": {"P to 1 Ru": 3}}, "known_errors": ["Against 9 binding energies of H, O and small molecules on Ru, Rh and Ir, derived from measurements, the mean absolute error was 0.33 eV (29% of the mean size) in rev-vdW-DF2, 0.49 (43%) in r²SCAN+rVV10, 0.33 (29%) in optB88-vdW and 0.29 (25%) in RPBE. In rev-vdW-DF2, all of them were too strong. RPBE's error is mostly that of NH₃ and two alkanes, which it binds too weakly or not at all. In rev-vdW-DF2, 7 differences between them of over 0.2 eV (0.61 on average) were 25% off, and 100% had the right sign. So rev-vdW-DF2 missed our pass mark (0.2 eV and 25%, with differences under 50% off and 85% right in sign). Trends between faces are barely tested. No measured case had a halogen, a precursor or a large ligand, or was on Mo or a compound.", "That check is of clean faces. Among spectators only two values were checked, water's binding among O on Ru and CO's barrier to burning among O on Rh (with 0.44 of a layer, against the measured 0.5), and the mean absolute error was 0.18 eV (20% of the mean size) in rev-vdW-DF2, 0.33 (37%) in r²SCAN+rVV10, 0.18 (21%) in optB88-vdW and 0.27 (30%) in RPBE. These are too few for a pass.", "A lower arrangement may exist. A fragment that is no step's reactant has seldom had such a start.", "Of 161 random states and tops on covered faces, a search twice as long from another seed found one lower by over 0.1 eV for 29 (18%), by 1.12 eV at most, and only a higher one for 25. It found one for 1 of the 2 that had none.", "In 14 random cases with no spin in the narrower cells, VASP's r²SCAN+rVV10 gave the saddles' heights over their two ends within 0.008 eV of this program's on average (1.0% of their mean size), and 0.04 eV at worst."], "search": "The learned potential PET-MAD relaxed 56 starts, and then 32 changes to the lowest. The starts brought the free molecule down onto the layer or into a hole in it, or took its poses from the clean face, so a lower form may lie behind a barrier. Some were set aside, as it broke up (2 starts). Another learned potential relaxed the lowest again. DFT relaxed 6 of the proposed structures.", "reaction": "SiH4(g) → SiH4*", "its_energy_eV": {"covered": {"rev-vdW-DF2": -1.26, "r²SCAN+rVV10": -1.39, "optB88-vdW": -1.11, "RPBE": -0.44, "range": "0.95 eV, 90% of their mean size (0.28 eV without RPBE)", "signs": "agree"}, "clean": {"rev-vdW-DF2": -1.57, "r²SCAN+rVV10": -1.78, "optB88-vdW": -1.37, "RPBE": -0.94}}, "rise_from_the_clean_face_eV": {"rev-vdW-DF2": 0.3, "r²SCAN+rVV10": 0.39, "optB88-vdW": 0.26, "RPBE": 0.5, "range": "0.24 eV, 66% of their mean size (0.13 eV without RPBE)", "signs": "agree"}, "entrance": "PET-MAD pressed the molecule through the layer onto the slab and lifted it off in several ways, and DFT relaxed only the highest point of the lowest one or two, with the height of its centre held and springs that keep its bonds from stretching far, which can raise it. A point whose layer then moved by over 0.8 Å is passed over, so the easiest way in may be lower. It lay 4.6 Å from the slab, and at -0.14 eV against the free molecule in rev-vdW-DF2. So no clear barrier over the gas was seen, but the potential may hide one further in. The layer moved by up to 0.4 Å in that relaxation, so a point further in may lie higher.", "in_rev-vdW-DF2": {"bonded": "Si to 2 Ru; H to 1 Ru (×2)", "bonded_on_the_clean_face": "Si to 2 Ru; H to 1 Ru (×2)", "bonds_to_the_slab_Å": {"Si1–Ru(s)": [2.42, 2.54], "H4–Ru(s)": [1.71], "H5–Ru(s)": [1.68]}, "own_bonds_Å": {"Si1–H2": 1.49, "Si1–H3": 1.49, "Si1–H4": 1.71, "Si1–H5": 1.83}, "bader_charge_e": 0.11, "bader_charges_e": {"Si1": 2.1, "H2": -0.63, "H3": -0.64, "H4": -0.42, "H5": -0.29}, "work_function_eV": {"the_layer_alone": 5.3, "with_it": 5.12}, "wavenumbers_cm-1": "120 185 268 292 373 537 645 692 822 941 1164 1644 1736 2149 2152", "to_the_nearest_spectators_Å": ["H2–F(l) 2.81", "H4–P(l) 3.06", "Si1–F(l) 3.82"], "structure_Å": "Si1 0.00 0.00 1.95; H2 -0.99 0.69 2.83; H3 1.00 -0.68 2.82; H4 -0.98 -1.36 1.60; H5 1.05 1.45 1.59; Ru(s) 0.77 1.15 -0.04; Ru(s) -0.84 -1.25 -0.10; F(l) -3.35 2.19 2.98; P(l) -2.65 -3.85 2.20; F(l) 1.19 -3.47 3.00"}, "doubts": ["Some of these results are doubtful; see the notes after them."], "notes_on_the_results": {"doubts": ["In rev-vdW-DF2 1 of 2 starts of SiH4* on the clean face didn't stay as they were. The lowest of those became SiH3* + H*, 0.78 eV above the given state, which may be short-lived.", "On PET-MAD 7 of 32 starts of SiH4* on the clean face broke up, so it may split as it lands. Its state is only the lowest that stayed whole."]}, "run_times": ["a search for a fragment's layers with the learned potential PET-MAD (96 atoms): 1,677 s on 16 vCPUs (AMD EPYC).", "anneals by molecular dynamics, and relaxations with a learned potential, and not DFT (76 atoms): 158 s on one shared H100.", "relaxations with a learned potential, and not DFT, 2 runs (76 to 81 atoms): 1 to 2 s each on one shared H100.", "rev-vdW-DF2 relaxation of a slab in our DFT code, 11 runs (76 to 81 atoms): 56 to 704 s each on 16 vCPUs (AMD EPYC, Intel Xeon).", "rev-vdW-DF2 single point on a slab in our DFT code, with a search for lower electronic states, 7 runs (76 to 81 atoms): 26 to 528 s each on 16 vCPUs (AMD EPYC, Intel Xeon).", "a search for a fragment's poses with the learned potential PET-MAD (69 atoms): 266 s on 16 vCPUs (AMD EPYC).", "a search for a fragment's poses among spectators with the learned potential PET-MAD (81 atoms): 685 s on 16 vCPUs (Intel Xeon).", "r²SCAN+rVV10 single point on a slab in our DFT code, with a search for lower electronic states, 4 runs (76 to 81 atoms): 113 to 335 s each on 16 vCPUs (AMD EPYC, Intel Xeon).", "optB88-vdW single point on a slab in our DFT code, with a search for lower electronic states, 4 runs (76 to 81 atoms): 41 to 74 s each on 16 vCPUs (AMD EPYC, Intel Xeon).", "RPBE single point on a slab in our DFT code, with a search for lower electronic states, 4 runs (76 to 81 atoms): 25 to 94 s each on 16 vCPUs (AMD EPYC, Intel Xeon).", "rev-vdW-DF2 force constants of an adsorbate by finite differences in our DFT code (81 atoms): 833 s on 16 vCPUs (Intel Xeon).", "rev-vdW-DF2 relaxation with a molecule's height held in our DFT code, with the learned potential PET-MAD choosing the steps, 2 runs (81 atoms): 84 to 185 s each on 16 vCPUs (Intel Xeon)."]}